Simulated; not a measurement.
{"formula": "Rb4YAc3S8", "space_group": "R-3m", "property": "orbital make-up of the electronic states", "method": {"name": "r²SCAN+rVV10, with Löwdin's projections of the states", "program": "our DFT code", "known_error": "In our tests on 61 crystals, our DFT code and VASP agreed within 0.05 eV on a centre and 1 point on a share nine times in ten, but another choice of orbitals often changes a share by 10 to 60% of itself, and typically moves a centre by 0.1 eV, or by 0.3 for an early metal's d and 0.7 for a metal's p."}, "notes": ["Our DFT code projects the states on free atoms' orbitals, made orthogonal by Löwdin's method, and our own script averages over energy, so counts and shares are approximate.", "A shell's centre is the mean energy of the middle 80% of its filled states, over all its element's atoms, and its marks are the means around their 10% and 90% points. Its count includes its share of the bonds, so a formally empty shell has one too.", "Energies are from the valence-band top, and states are counted down to −12 eV, or −17 for Rb 4p, Y 4d, Ac 6d and S 3p. A shell may have gaps between its marks, so its centre is a mean and needn't be a level. Weight in a distant band can pull a mark far out, and the centre too.", "The shares of the highest filled and the lowest empty state are means over any states that are degenerate with them. Those within 0.3 eV can differ, since a flatter band nearby can outweigh that state.", "The rest of the states lies in shells that aren't named, such as most elements' outer s, or in no orbital, as between the atoms. Most metals' empty p shells aren't projected on, so their neighbours' counts and shares take in part of that weight.", "The d shells of Y and Ac are wide enough to take in part of the neighbours' states, so their weight in the filled states can be too high.", "The f shell of Ac is empty in the free atom, so its count is mixed in from other states, and its weight in the filled states depends much on the projection.", "These states are calculated without spin–orbit coupling, which would split Rb 4p.", "The remaining notes are on the crystal's structure and ground state.", "The gap in r²SCAN+rVV10 is typically 20 to 30% too narrow, by our tests."], "structure": {"cell": {"a": 8.683, "c": 22.897}, "sites": [["Rb", "3a", 0, 0, 0], ["Rb", "9e", 0.5, 0, 0], ["Y", "3b", 0, 0, 0.5], ["Ac", "9d", 0.5, 0, 0.5], ["S", "6c", 0, 0, 0.2367], ["S", "18h", 0.1579, 0.8421, 0.567]], "relaxed_in": "r²SCAN+rVV10", "starting_structure": "a calculated one from the Alexandria database"}, "values": {"filled_shells": {"Rb 4p": {"electrons_per_atom": 6.0, "centre_eV": -9.78, "lower_mark_eV": -10.5, "upper_mark_eV": -9.4}, "Y 4d": {"electrons_per_atom": 1.6, "centre_eV": null, "lower_mark_eV": null, "upper_mark_eV": -0.7}, "Ac 6d": {"electrons_per_atom": 1.8, "centre_eV": null, "lower_mark_eV": null, "upper_mark_eV": -0.7}, "Ac 5f": {"electrons_per_atom": 0.5, "centre_eV": -1.89, "lower_mark_eV": -10.2, "upper_mark_eV": -0.2}, "S 3p": {"electrons_per_atom": 4.9, "centre_eV": -0.93, "lower_mark_eV": -1.9, "upper_mark_eV": -0.2}}, "shares_within_0.3_eV_of_the_valence_band_top_percent": {"S 3p": 90, "Ac 5f": 4, "Ac 6d": 2, "the rest": 4}, "shares_within_0.3_eV_of_the_conduction_band_bottom_percent": {"Ac 6d": 52, "Y 4d": 19, "S 3p": 8, "Ac 5f": 1, "the rest": 19}, "shares_of_the_highest_filled_state_percent": {"S 3p": 91, "Ac 5f": 7, "the rest": 2}, "shares_of_the_lowest_empty_state_percent": {"Ac 6d": 52, "Y 4d": 23, "S 3p": 8, "the rest": 18}}, "ground_state": {"method": "r²SCAN+rVV10", "program": "our DFT code", "energy_above_hull_meV_per_atom": 19, "magnetic_order": "none"}, "notes_on_the_results": {"notes": ["Part of Y 4d lies far down, among the s bands, which pull its lower mark down to −10.5 eV, and can pull its centre too, which comes out at −2.16 eV, so neither is given as a value.", "Part of Ac 6d lies far down, among the s bands, which pull its lower mark down to −10.9 eV, and can pull its centre too, which comes out at −2.90 eV, so neither is given as a value.", "The highest energy at which Rb 4p holds most of the states is −9.17 eV, and the next band begins 6.65 eV above that."]}, "run_times": {"this_property": ["Our DFT code, r²SCAN+rVV10 single point with density of states (16 atoms, 4×4×4 k-mesh, 8×8×8 k-mesh for the density of states): 27 s on 16 vCPUs (AMD EPYC)."]}}